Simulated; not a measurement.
{"step": "Ru(CH3)Cp(CO)2* → Ru(CH2)Cp(CO)2* + H*", "abbreviations": {"Cp": "cyclopentadienyl, C5H5"}, "face": "Ru(0001)", "about": "Part of a network of reactions for the thermal atomic layer deposition of Ru on itself. The slab was cut from the crystal at rev-vdW-DF2's lattice (a = 2.711, c = 4.276 Å), and is 6.4 Å thick, with its lowest 50% of atoms held. In rev-vdW-DF2's tests of this slab with Cl, CO and an adatom, a finer k-mesh than the energies' moved an energy of adsorption by up to 0.01 eV (0.5%), a wider cell (where the site was the same) by 0.01 eV (0.6%), and more held layers by 0.07 eV (3.3%), where the percentages are of those energies' mean size.", "method": "Plane-wave PAW DFT in our DFT code. rev-vdW-DF2 made the structures and vibrations, from starts that learned potentials proposed, and r²SCAN+rVV10, optB88-vdW and RPBE are single points on those structures. optB88-vdW is close kin to rev-vdW-DF2, so their agreement shows little, and RPBE has no dispersion, so it binds large fragments too weakly. A star marks what is adsorbed. Each fragment is alone in its cell on a clean face, where a film that grows is crowded and rough. Energies are electronic, with no zero-point energy unless they say so. The slab is Ru100, with its lowest 50 atoms held, in a cell of 1.59 nm² by 25 Å, with a dipole correction. Its k-mesh is 2×2 shifted for structures and 3×3 shifted for energies, which are extrapolated from a Gaussian smearing of 0.2 eV. Each energy had a search for lower electronic states. rev-vdW-DF2's also tested for a magnet, and the other methods have spin only where it found one. Wavenumbers are with the slab held still, so by the reduced mass the stretch of a bond to one of its atoms is too low, by up to about half where that atom is much the lighter. Reactants and products are each at their lowest found, and apart, from runs that aren't among those timed here. For a metal complex that any cycle doses, a whole silane, H2, O2, O3 and N2O, that is only among the forms in which it lands from the gas. Free molecules and solids were relaxed in rev-vdW-DF2 too, in cells and meshes of their own, and each method has one cutoff for them and the slab. Atoms count as bonded within 1.22 times the sum of their covalent radii plus 0.1 Å, and hollows of different stacking aren't told apart.", "search": "The learned potential PET-MAD began 18 scans and 40 guesses with the bonds half made, and refined the lowest, which it also tried at 24 other places. Another learned potential climbed from 32 copies of the lowest tops. DFT tried 3 of the lowest paths, and a lower one may exist. Moves between sites and conformers are taken to be faster than the step. One calculator jumped between all these structures, which is the likely cause of any warning on its trajectory's energy.", "known_errors": ["Against 15 barriers of small molecules on Ru, Rh, Ir and NiAl, derived from measurements (three are those of functionals that match molecular beams, one of them RPBE), the mean absolute error was 0.41 eV (46% of the mean size) in rev-vdW-DF2, 0.50 (55%) in r²SCAN+rVV10, 0.35 (39%) in optB88-vdW and 0.16 (18%) in RPBE. On average rev-vdW-DF2 put the 7 from the gas 0.56 eV (77%) too low, the 5 splittings on the surface 0.29 eV (31%) too low and the 3 recombinations 0.28 eV (22%) too high. In rev-vdW-DF2, 29 differences between them of over 0.2 eV (0.87 on average) were 58% off, and 86% had the right sign. So rev-vdW-DF2 missed our pass mark (0.2 eV and 25%, with differences under 50% off and 85% right in sign). RPBE met it. Trends between faces are barely tested. No measured case had a halogen, a precursor or a large ligand, or was on Mo or a silicide.", "In all 26 whole reactions that were checked against tabulated enthalpies (of metal halides, carbonyls and RuO₄), all four methods put the way from the gaseous precursor to the film too far uphill, by a mean 1.6 to 1.9 eV a molecule (47% to 57% of the mean size). Their spread doesn't show this error, and how it's shared among the steps is unknown.", "A random 162 steps were searched again on PET-MAD alone, about three times as hard and from another seed. In rev-vdW-DF2 its top was over 0.1 eV lower (about 14% of a typical barrier) in 24, and that much higher in 11. Only 10 of the lower ones were converged saddles that lead to the products, and those were at most 0.5 eV lower.", "As a test of the program alone, VASP made r²SCAN+rVV10 single points on the same structures for 1099 steps of smaller fragments without spin. Its barriers differed from our DFT code's by a mean 0.004 eV (0.6% of their mean size), and by at most 0.03."], "outcome": "The top is a saddle that was converged on DFT's forces, with a negative curvature along its mode. DFT relaxations from its two sides gave the structures before and after it. Those could stop at 0.05 eV/Å, so either may be a shelf and no true minimum.", "top_above_the_reactants_eV": {"rev-vdW-DF2": 0.31, "r²SCAN+rVV10": 0.25, "optB88-vdW": 0.4, "RPBE": 0.4, "range": "0.15 eV, 44% of their mean size (0.15 eV without RPBE)"}, "top_above_the_free_molecule_eV": {"rev-vdW-DF2": -2.52, "r²SCAN+rVV10": -3.08, "optB88-vdW": -2.24, "RPBE": -0.02, "range": "3.06 eV, 156% of their mean size (0.84 eV without RPBE)", "signs": "too near zero to tell"}, "reaction_energy_eV": {"rev-vdW-DF2": -0.72, "r²SCAN+rVV10": -0.81, "optB88-vdW": -0.52, "RPBE": -0.6, "range": "0.29 eV, 44% of their mean size (0.29 eV without RPBE)", "signs": "agree"}, "rates": {"about": "By transition-state theory, at kT/h over the highest in free energy of the top and the two sides, with no tunnelling, diffusion or count of equivalent paths. Where two fragments meet, a constant is per site, and is to be multiplied by both coverages. The adsorbate's atoms vibrate harmonically on a rigid slab, with imaginary modes and those under 50 cm⁻¹ raised to that, which understates the entropy of what is loosely bound.", "°C": [200, 300, 400], "forward": {"rev-vdW-DF2_zero_point_change_to_the_top_eV": -0.14, "rev-vdW-DF2_prefactor_over_the_top_at_300_°C_per_s": "2.4e+12", "log10_rate_constant_per_s": {"rev-vdW-DF2": [10.5, 10.9, 11.1], "r²SCAN+rVV10": [11.1, 11.4, 11.6], "optB88-vdW": [9.5, 10.1, 10.4], "RPBE": [9.6, 10.1, 10.5], "range": [1.6, 1.3, 1.2], "range_without_RPBE": [1.6, 1.3, 1.2]}}, "backward": {"rev-vdW-DF2_zero_point_change_to_the_top_eV": 0.03, "rev-vdW-DF2_prefactor_over_the_top_at_300_°C_per_s": "2.6e+13", "log10_rate_constant_per_s": {"rev-vdW-DF2": [2.1, 4.1, 5.6], "r²SCAN+rVV10": [1.8, 3.8, 5.3], "optB88-vdW": [3.2, 5.0, 6.3], "RPBE": [2.3, 4.3, 5.7], "range": [1.4, 1.2, 1.0], "range_without_RPBE": [1.4, 1.2, 1.0]}}, "from_the_gas": {"about": "Of an ideal gas that is trapped at every collision, and then either leaves or takes this step, on 15 sites a nm².", "collisions_per_site_and_s_at_10_Pa": [5200.0, 4800.0, 4400.0], "log10_chance_per_collision": {"rev-vdW-DF2": [0.0, 0.0, 0.0], "r²SCAN+rVV10": [0.0, 0.0, 0.0], "optB88-vdW": [0.0, 0.0, 0.0], "RPBE": [-5.3, -5.5, -5.6], "range": [5.3, 5.5, 5.6], "range_without_RPBE": [0.0, 0.0, 0.0]}}}, "in_rev-vdW-DF2": {"apart": {"Ru(CH3)Cp(CO)2*": "Ru to 3 Ru; C to 3 Ru (×2); O to 1 Ru (×2)", "Ru(CH2)Cp(CO)2*": "Ru to 3 Ru; C to 2 Ru; H to 1 Ru; C to 3 Ru (×2); O to 1 Ru (×2)", "H*": "H to 3 Ru"}, "along_the_path": {"before": {"eV_against_the_top_on_the_structures_mesh": -0.19, "parting_C2–H4_Å": 1.1, "bonded": "Ru to 3 Ru; C to 2 Ru (×2); O to 1 Ru (×2)"}, "top": {"eV_against_the_top_on_the_structures_mesh": 0.0, "parting_C2–H4_Å": 1.46, "bonded": "Ru to 3 Ru; C to 1 Ru; H to 1 Ru; C to 2 Ru (×2); O to 1 Ru (×2)"}, "after": {"eV_against_the_top_on_the_structures_mesh": -0.15, "parting_C2–H4_Å": 2.03, "bonded": "Ru to 3 Ru; C to 1 Ru; H to 3 Ru; C to 2 Ru (×2); O to 1 Ru (×2)"}}, "at_the_top": {"bonds_to_the_slab_Å": {"Ru1–Ru(s)": [2.73, 2.73, 2.79], "C2–Ru(s)": [2.19], "H4–Ru(s)": [1.79], "C16–Ru(s)": [1.96, 2.28], "O17–Ru(s)": [2.28], "C18–Ru(s)": [1.96, 2.28], "O19–Ru(s)": [2.28]}, "own_bonds_Å": {"Ru1–C2": 2.13, "Ru1–C6": 2.31, "Ru1–C8": 2.27, "C6–C8": 1.43, "Ru1–C10": 2.23, "C8–C10": 1.43, "Ru1–C12": 2.23, "C10–C12": 1.43, "Ru1–C14": 2.28, "C6–C14": 1.43, "C12–C14": 1.43, "Ru1–C16": 2.1, "C16–O17": 1.24, "Ru1–C18": 2.1, "C18–O19": 1.24}, "bader_charge_e": -0.87, "bader_charges_e": {"Ru1": 0.66, "C2": -0.32, "C6": -0.09, "C8": -0.08, "C10": -0.09, "C12": -0.09, "C14": -0.08, "C16": 0.48, "O17": -1.1, "C18": 0.48, "O19": -1.1}, "work_function_eV": {"clean": 5.29, "with_it": 4.35}, "d_band_centre_of_the_bonded_atoms_when_clean_eV": -1.46, "largest_move_of_a_slab_atom_Å": 0.19, "wavenumbers_cm-1": "675i 42 59 71 89 113 140 157 164 242 265 267 300 317 331 342 347 375 386 393 424 498 546 561 573 582 775 804 813 814 821 850 905 915 994 996 1011 1027 1045 1046 1107 1244 1340 1341 1350 1399 1403 1411 1483 1491 2956 3038 3123 3138 3143 3150 3160", "structure_Å": "Ru1 0.00 0.00 2.35; C2 1.85 -1.07 2.34; H3 2.64 -0.47 2.82; H4 2.74 -1.58 1.30; H5 1.73 -2.05 2.82; C6 -1.73 1.02 3.49; H7 -2.57 1.51 3.00; C8 -1.66 -0.36 3.85; H9 -2.44 -1.10 3.67; C10 -0.39 -0.61 4.46; H11 -0.05 -1.57 4.84; C12 0.33 0.62 4.47; H13 1.34 0.78 4.85; C14 -0.50 1.62 3.87; H15 -0.22 2.66 3.70; C16 1.32 1.48 1.63; O17 2.33 1.92 2.19; C18 -0.62 -1.88 1.63; O19 -0.49 -2.97 2.19; Ru(s) -1.27 -0.86 0.09; Ru(s) 1.53 -0.88 0.18; Ru(s) 0.11 1.53 0.09; Ru(s) 2.93 1.52 0.02; Ru(s) 0.15 -3.30 0.02"}}, "notes": ["Whatever has over nine atoms other than H is in a wider cell than the rest. Each energy is taken against its own cell's clean slab."], "doubts": ["Some of these results are doubtful; see the notes after them."], "notes_on_the_results": {"doubts": ["On PET-MAD the molecule broke as it landed in 16 of 112 tries, so it probably also has a faster way to split than this one."]}, "run_times": ["a search for a fragment's poses with the learned potential PET-MAD (119 atoms): 1,992 s on 16 vCPUs (Intel Xeon).", "a search for a step's saddles with the learned potential PET-MAD (119 atoms): 1,142 s on 16 vCPUs (AMD EPYC).", "rev-vdW-DF2 search for a saddle and its ends in our DFT code, with the learned potential PET-MAD choosing the steps, 2 runs (119 atoms): 1,099 to 1,278 s each on 16 vCPUs (AMD EPYC, Intel Xeon).", "rev-vdW-DF2 relaxation of a slab in our DFT code (100 atoms): 82 s on 16 vCPUs (AMD EPYC).", "rev-vdW-DF2 single point on a slab in our DFT code, with a search for lower electronic states, 3 runs (100 to 119 atoms): 47 to 1,144 s each on 16 vCPUs (AMD EPYC).", "r²SCAN+rVV10 single point on a slab in our DFT code, with a search for lower electronic states, 2 runs (100 to 119 atoms): 266 to 401 s each on 16 vCPUs (AMD EPYC).", "optB88-vdW single point on a slab in our DFT code, with a search for lower electronic states, 2 runs (100 to 119 atoms): 78 to 152 s each on 16 vCPUs (AMD EPYC).", "RPBE single point on a slab in our DFT code, with a search for lower electronic states, 2 runs (100 to 119 atoms): 54 to 97 s each on 16 vCPUs (AMD EPYC).", "searches for saddles and their ends with a learned potential, and not DFT (119 atoms): 31 s on one shared H100.", "rev-vdW-DF2 force constants of an adsorbate by finite differences in our DFT code, 4 runs (119 atoms): 1,059 to 1,209 s each on 16 vCPUs (AMD EPYC, Intel Xeon)."]}